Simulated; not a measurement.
{"formula": "Na4AgF5", "space_group": "Immm", "property": "point defect", "of": {"defect": "Ag on Na's site", "site": ["Na", "4i", 0, 0, 0.3977]}, "method": {"name": "r²SCAN supercell at one k-point, searched from several starting structures in PBEsol, corrected for its size, and set against HSE06's band edges", "program": "VASP 6.6.1, with our DFT code for the band edges and the permittivity, and pydefect 0.10.1 for the correction"}, "notes": ["An electron that might trap itself beside it wasn't sought. Only the nearest neighbours are listed, so longer bonds may be left out.", "The remaining notes are on the crystal's structure and ground state.", "r²SCAN puts Cu's and Ag's filled d levels too high, so such a compound's gap is typically 1 to 2 eV too narrow, and can close."], "caution": "Some of these results are doubtful; see the notes after them.", "structure": {"cell": {"a": 3.266, "b": 4.675, "c": 16.746}, "sites": [["Na", "4i", 0, 0, 0.2043], ["Na", "4i", 0, 0, 0.3977], ["Ag", "2a", 0, 0, 0], ["F", "2d", 0.5, 0, 0.5], ["F", "4j", 0.5, 0, 0.1116], ["F", "4j", 0.5, 0, 0.3012]], "relaxed_in": "r²SCAN", "starting_structure": "a calculated one, made by putting other elements into a structure from the Materials Project or the Crystallography Open Database and relaxing it with the learned potential PET-OMat"}, "values": {"stable_charges": null, "transition_levels": null, "formation_energy_with_fermi_level_at_valence_band_top_eV": null, "formation_energy_with_fermi_level_in_mid_gap_eV": null}, "ground_state": {"method": "r²SCAN", "program": "our DFT code", "energy_above_hull_meV_per_atom": 15, "magnetic_order": "none"}, "notes_on_the_results": {"notes": ["Charges from +2 to −2 were calculated, in a supercell of 60 atoms whose images lie 9.8 Å apart. There, at one mean-value k-point, away from Γ, VASP relaxed 17 defect structures with PBEsol, and then, with r²SCAN, the best at each charge that the defect held. A relaxation stops, often at its first step in the second functional, once it is predicted to gain under 4 meV more in the first or 8 meV in the second, and that gain is counted. One that runs out of steps may have up to 50 meV left. The size correction (after Kumagai and Oba) uses a static permittivity of 5.4 to 6.7 by axis. Of two sites it is on the one that is lowest at a charge of 0, by 0.14 eV in PBEsol. Its other charges were started only there, and on another site its levels may differ.", "The band edges are HSE06's, by our DFT code, 3.7 eV apart. Aligned by the mean electrostatic potential, HSE06's valence-band top lies 1.03 eV below r²SCAN's, and its conduction-band bottom 0.46 eV above r²SCAN's, whose gap is 2.19 eV with the supercell's settings. Unless it is said below, a deep level stays put while those edges move, so its depth changes by that edge's shift.", "The defect's levels aren't settled, since at a charge of +2 a run didn't finish or didn't settle.", "The study goes on without counting those runs of the defect, so none of the numbers below is settled. That leaves no calculated state at a charge of +2, though one there may be stable. It may lie far lower, so any formation energy below may be far too high, and any charge beyond those that were calculated is a guess. As the Fermi level rises through the gap, the defect's charge goes from +1 to 0, then −1, then −2. (+1/0) lies 1.17 eV above the valence-band top and 2.51 eV below the conduction-band bottom: its hole traps itself on a single Ag (one with 6 F neighbours). That comes from the closed shell's own orbital, counted from the band edge, which avoids the self-interaction that spreads such a carrier. This level moves with that edge, so HSE06's shift is no part of its depth. This study doesn't try the perfect crystal, which may trap a hole as deeply by itself. (0/−1) lies 3.19 eV above the valence-band top and 0.48 eV below the conduction-band bottom. (−1/−2) lies 3.46 eV above the valence-band top and 0.22 eV below the conduction-band bottom.", "At a charge of 0, it has 6 F at 2.43 to 2.52 Å, where Na had 6 F at 2.30 to 2.37 Å. At a charge of −1, with one unpaired electron, it has 6 F at 2.51 to 2.70 Å and 4 Ag at 2.99 to 3.04 Å, where Na had 6 F at 2.30 to 2.37 Å. At a charge of −2, it has 6 F at 2.65 to 2.83 Å, 4 Ag at 2.84 to 2.88 Å and 1 Na at 3.14 Å, where Na had 6 F at 2.30 to 2.37 Å, and lies 0.3 Å off the site. At a charge of +1 the defect has the trapped hole. 76% of its orbital is on one Ag. The Ag's 6 bonds to F, of 2.33 to 2.50 Å, shorten by between 0.01 and 0.30 Å.", "Formation energy, not settled: 0.05 eV with the Fermi level in mid-gap (−1.12 eV at the valence-band top and −0.66 eV at the conduction-band bottom), under the conditions of growth that favour the defect most, with chemical potentials, counted from the elements at 0 K, of −0.39 eV for Ag and −3.97 eV for Na, in equilibrium with solid NaF from the Materials Project and solid NaAgF₂ (structure by analogy). Where the energy is below zero, the defect would form until it had moved the Fermi level. These energies put the crystal 15 meV per atom above its competing phases of other formulas, which is within the functional's error, so it is taken as level with them, which narrows the chemical potentials' range or fixes them.", "At a charge of +1 the defect can capture an electron from the conduction-band bottom, which frees 2.51 eV. Its luminescence isn't settled, since its levels aren't, so these numbers are only for information. The atoms then move, by 3.0 amu^½ Å in mass-weighted distance, and give 1.51 eV to phonons, so the emission peaks at 1.00 eV. Of that relaxation, 0.59 eV is the correction for the cell's size, mostly for the ions' polarisation beyond it. The motion and its forces are only those within the cell. By the forces that set off that motion, the phonons' mean energy is 44 meV, and so the Huang–Rhys factor is 34. That makes the band 0.61 eV wide at half its height in the cold, and 0.73 eV at 300 K. The two states' parabolas cross 0.16 eV up, which is the classical barrier to capture without light. Any error in HSE06's gap passes into these energies.", "At a charge of +2 at least one starting structure didn't settle, or rearranged the whole cell, and is left out. Where Ag has a partly filled d or f shell, its levels are less sure, since r²SCAN misplaces such a shell. That near the conduction-band bottom, and at so high a charge, (−1/−2) may not lie in the gap at all, given the error of the correction for the cell's size."], "on_the_method": {"known_error": "This sort of defect wasn't checked systematically, but donors' levels deeper than 0.1 eV were 0.4 eV from measured ones on average, and anion vacancies' 0.6 eV; formation energies were 0.5 eV off for Schottky and Frenkel pairs, nearly all in halides, and a like calculation of neutral oxygen vacancies was 0.8 eV off."}}, "run_times": {"this_property": ["Our DFT code, r²SCAN single point (10 atoms, 80 k-points): 6 s on 4 vCPUs (Intel Xeon).", "Our DFT code, HSE06 single point with band energies (10 atoms, 100 k-points, bands at 1 k-point): 17 s on 16 vCPUs (AMD EPYC).", "Our DFT code, r²SCAN single point with band energies (10 atoms, 200 k-points, bands at 4 k-points): 12 s on 4 vCPUs (Intel Xeon).", "Our DFT code, r²SCAN DFPT Γ-point phonons, permittivity and Born charges with their ground state (10 atoms, 80 k-points, further k-points of its own for the field's response): 33 s on 16 vCPUs (Intel Xeon).", "pydefect, finite-size charge corrections, 22 runs: 2 to 5 s each on 4 vCPUs (AMD EPYC), summing to 53 s.", "Its runs, timed or not, include those on the perfect crystal, and any on an element, but not those behind its hull of competing phases."]}}